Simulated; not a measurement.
{"formula": "Lu2CuB4O10", "space_group": "P2_1/c", "property": "band gap and magnetic moments under pressure", "method": {"name": "r²SCAN, from cells of slightly less and more volume with the shape and atoms relaxed, at 0 K", "program": "dft", "known_error": "In our tests of r²SCAN on nine mostly stiff crystals without moments, the gap's dE/d ln V was on average 1.0 eV from the measured one and its dE/dP 7 meV per GPa, though a soft crystal's error per GPa can be many times that, and those tests say nothing of a magnet's slopes."}, "notes": ["The remaining notes are on the crystal's structure and ground state.", "r²SCAN can choose the wrong magnetic order, or give one to a crystal that really has none."], "caution": "The crystal's structure or ground state is in some doubt; see the notes after the results.", "structure": {"cell": {"a": 4.525, "b": 7.176, "c": 9.25, "beta": 89.8}, "sites": [["Lu", "4e", 0.0023, 0.1029, 0.3352], ["Cu", "2a", 0, 0, 0], ["B", "4e", 0.4632, 0.7307, 0.9201], ["B", "4e", 0.4695, 0.0974, 0.8368], ["O", "4e", 0.214, 0.5898, 0.6663], ["O", "4e", 0.2312, 0.6088, 0.9597], ["O", "4e", 0.3215, 0.5897, 0.3612], ["O", "4e", 0.3374, 0.164, 0.6984], ["O", "4e", 0.3537, 0.2214, 0.9519]], "relaxed_in": "r²SCAN", "starting_structure": "a measured one from the Crystallography Open Database"}, "values": {"gap_slope_with_pressure_meV_per_GPa": -7.4, "gap_slope_with_log_volume_eV": 1.53, "least_direct_gap_slope_with_log_volume_eV": 1.48, "log_moment_slope_with_log_volume": 0.09, "hydrostatic_bulk_modulus_GPa": 207}, "ground_state": {"method": "r²SCAN", "program": "dft", "energy_above_hull_meV_per_atom": 0, "band_gap_eV": 1.38, "magnetic_order": "ferromagnetic", "kind_of_order_is_decided_in_this_method": false}, "notes_on_the_results": {"notes": ["With 2% less and more volume (steps of 0.02 in ln V), and the shape and atoms relaxed, in the same magnetic order, the pressure changes by +4.33 and −3.94 GPa, which is a bulk modulus of 207 GPa. Each 1% of volume changes a by 0.37%, b by 0.38% and c by 0.25%, and the angles too.", "The r²SCAN gap changes by −30 meV when squeezed and by +31 meV when stretched, so dE/d ln V is 1.53 eV and dE/dP is −7.4 meV per GPa.", "The least direct gap changes by −30 meV when squeezed and by +30 meV when stretched, so its dE/d ln V is 1.48 eV and its dE/dP is −7.1 meV per GPa.", "The integral of the spin density's size, which is 0.07 μB per atom, changes by −0.18% when squeezed and by +0.20% when stretched, so d ln m/d ln V is 0.09. The net moment doesn't change.", "The remaining notes are on the crystal's structure and ground state.", "The magnetic order is undecided, since the lowest states are too close to rank with confidence.", "Without a U, the gap in r²SCAN of a compound with moments on an open d shell can be several times too narrow."]}, "run_times": {"this_property": ["r²SCAN relaxation in a fixed cell, 7 runs (34 atoms, 120 k-points, spin-polarised): from 30 s (2 steps) to 96 s (5 steps) on 16 vCPUs (AMD EPYC), summing to 7.0 min.", "r²SCAN single point with band energies, 3 runs (34 atoms, 120 k-points, spin-polarised): from 40 s (bands at 47 k-points) to 71 s (bands at 48 k-points) on 16 vCPUs, summing to 2.5 min.", "Together these used 2.5 vCPU-hours."]}}